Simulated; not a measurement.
{"formula": "Au2CuAl", "space_group": "Cm", "property": "Mössbauer parameters", "of": {"nucleus": "197Au"}, "method": {"name": "r²SCAN", "program": "dft", "known_error": "Those of linear gold(I) were 11 to 38% too small, and those of square-planar gold(III) up to 1.9 mm/s off, most of all where the measured one is near zero."}, "notes": ["Spin–orbit coupling is left out, which can move the gradients at and beside Au. In our tests it moved some heavy elements' by next to nothing, and Bi's in Bi₂Se₃ by over half."], "values": {"sites": {"Au1": {"isomer_shift_mm_per_s": null, "quadrupole_splitting_mm_per_s": -1.19, "Vzz_1e21_V_per_m2": -11.0, "asymmetry": 0.35, "Vzz_axis": "at 71° to its shortest bond (to Al)"}, "Au2": {"isomer_shift_mm_per_s": null, "quadrupole_splitting_mm_per_s": -1.47, "Vzz_1e21_V_per_m2": -13.9, "asymmetry": 0.13, "Vzz_axis": "along its bonds to Au and Cu"}}}, "structure": {"cell": {"a": 9.316, "b": 3.046, "c": 4.484, "beta": 107.17}, "sites": [["Au", "2a", 0, 0, 0], ["Au", "2a", 0.2213, 0, 0.6579], ["Cu", "2a", 0.4687, 0, 0.4761], ["Al", "2a", 0.7454, 0, 0.1782]], "relaxed_in": "r²SCAN", "starting_structure": "a calculated one from the Alexandria database"}, "ground_state": {"method": "r²SCAN", "program": "dft", "energy_above_hull_meV_per_atom": 21, "magnetic_order": "none"}, "notes_on_the_results": {"notes": ["The parameters are for atoms at rest. Velocities are for the γ ray of 77.3 keV. The splitting has the sign of eQVzz, for the ground level's tabulated quadrupole moment Q of +547 mb (Stone, IAEA, INDC(NDS)-0833, 2021). A site's number counts its element's sites in the structure's order.", "At Au1 the isomer shift comes out as +1.62 mm/s.", "At Au2 the isomer shift comes out as +2.05 mm/s.", "By Löwdin's projections in the DFT code, Au1's d orbitals hold 9.68 electrons, and dxy + dx²−y² − (dxz + dyz)/2 − dz² is +0.01, with z along the axis of Vzz; Au2's d orbitals hold 9.67 electrons, and dxy + dx²−y² − (dxz + dyz)/2 − dz² is 0.00, with z along the axis of Vzz. These counts move charge from anions to cations, so they compare only between sites with like neighbours, and to about 0.03 electron. A positive imbalance makes Vzz more positive, but uneven p orbitals, which aren't counted, often outweigh it.", "The isomer shift is against a source in Pt, from the density at the nucleus by a straight line that is fitted to the measured shifts of 12 sites. It misses those by nearly a fifth of their range, so the shift isn't given as a value.", "The remaining notes are on the crystal's structure and ground state.", "The crystal lies 21 meV per atom above another structure of this formula, one from the Materials Project in space group Fm-3m."]}, "run_times": {"this_property": ["r²SCAN single point with electric field gradients (4 atoms, 18,000 k-points): 53 s on 16 vCPUs (Intel Xeon).", "r²SCAN single point with electric field gradients on a coarser k-mesh as a check (4 atoms, 7,290 k-points): 3.2 min on 4 vCPUs (Intel Xeon).", "r²SCAN single point (4 atoms, 3,456 k-points): 29 s on 16 vCPUs (Intel Xeon).", "Together these used 35 vCPU-minutes."]}}